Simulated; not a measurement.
{"what": "Decomposition of RuOF2 in the gas", "formula": "RuOF2", "about": "The first step by which one uncharged molecule falls into two, in the gas, which competes with atomic layer deposition. Routes of several steps, chains of radicals, reactions between molecules and those on surfaces weren't searched, and any of them can be far faster. The molecule is a precursor, a co-reactant or a possible by-product of a cycle that deposits a conductor, and may never have been made. Formulas show which atoms are joined, and no multiple bonds.", "method": {"program": "The DFT code, in Gaussian basis sets, with all electrons and scalar relativity (X2C), but for the values that are marked as in plane waves.", "search": "The learned potential OrbMol-v2 searched each species' shapes, conformers and spins. It also ranked the breaking of every bond outside a ring, and the usual eliminations, in which an atom or group moves through a ring of up to six to another that then leaves. It sought the saddles of up to six with low products. DFT followed the loss of each ligand from a metal, and what the potential found likeliest of the rest. Retro-ene steps, those that break two bonds of a ring, and most within one alkyl group weren't searched.", "structures": "The lowest few forms of each low spin, and the saddles, were relaxed in PBE0-D3(BJ), which also gave the harmonic vibrations. That used x2c-TZVPPall on C and H, and the energies' basis on other atoms.", "energies": "Single points on those structures, each with a search for lower electronic states, in x2c-TZVPPall (quadruple zeta from K on) with added diffuse functions, and with no counterpoise correction. Open shells are unrestricted, and so is a singlet where that lowers it. Each species has the spin that is lowest in ωB97M-V, which is the main method, and a saddle has the molecule's. ωB97M(2) is a double hybrid, which can fail badly for a partly filled d shell.", "CCSD(T)": "On restricted Hartree–Fock orbitals, in x2c-TZVPPall, plus MP2's change on going to x2c-QZVPPall with added diffuse functions. Hf to Hg instead have cc-pwCVTZ-PP and cc-pwCVQZ-PP, with core potentials. The valence is correlated, with any shells just under it. It isn't extrapolated to a complete basis.", "plane_waves": "Four functionals that are used on metals' surfaces are shown for comparison, and enter no rate. They are PAW single points on the same structures and spins, with 10 Å or more between periodic images, and cutoffs centred on 510 or 570 eV. RPBE has no dispersion, and optB88-vdW is close kin to rev-vdW-DF2, so their agreement shows little.", "thermal_terms": "An ideal gas of rigid rotors with unscaled harmonic vibrations, in one conformer. The entropy of modes under about 100 cm⁻¹ is damped by Grimme's formula. All the methods share these terms, and the spin–orbit shift.", "charges_and_bond_orders": "Intrinsic charges come from the DFT code's own form of intrinsic atomic orbitals, and bond orders are Wiberg–Mayer indices in similar orbitals.", "rates": "A channel with a saddle has transition-state theory's rate, with no tunnelling. One without is a rough ceiling, as no path was calculated: the equilibrium constant, times the rate at which its products would rejoin at every collision of hard spheres 5 Å across. That ceiling and kT/h cap every channel. A barrier to rejoining, a change of spin or the need to line up can make the real rate lower by powers of ten. Each is then slowed to 100 Pa of N2 by Lindemann and Hinshelwood's formula, with strong collisions and harmonic states. They're forward rates alone, and an error of 10 kJ/mol changes one 8-fold at 300 °C. The shared entropies' error can be tenfold too, and isn't in the spread."}, "check_against_measurements": "On 30 measured transition metals' bond enthalpies (nearly all to F, Cl or methyl, and none of them to Zr or Hf), ωB97M-V is off by a mean of 18 kJ/mol (4.8%), and passes the marks that were set beforehand. Those had too few cases like this molecule's fastest channel to check it. Against 5 measured rates of silanes' and aluminium alkyls' eliminations at high pressure, the rates were off by a mean factor of 18.1 in ωB97M-V, 19.8 in PBE0-D3(BJ) and 86.0 in r²SCAN-D4. As free-energy barriers, in ωB97M-V, 8 differences between them of over 0.2 eV (0.68 on average) were 29% off, and 100% had the right sign. So ωB97M-V missed our pass mark (tenfold, with differences under 50% off and 85% right in sign). No transition metal's rate was checked, nor the slowing at low pressure.", "searched": {"starts_of_the_molecule": 66, "channels_ranked_by_the_learned_potential": 3, "saddles_sought": 0, "saddles_that_it_found": 0}, "doubts": ["Some of these results are doubtful; see the notes after them."], "channels": [{"reaction": "RuOF2 → RuF2 + O", "how": "a ligand leaves the metal", "products_less_the_molecule": {"enthalpy_at_298_K_kJ_per_mol": {"ωB97M-V": 395.2, "PBE0-D3(BJ)": 388.2, "r²SCAN-D4": 441.4, "ωB97M(2)": 455.0, "CCSD(T)": 412.6}, "agreement": "They agree on its sign, and span 67 kJ/mol, or 17% of ωB97M-V's.", "the_same_in_plane_waves": {"rev-vdW-DF2": 536.9, "r²SCAN+rVV10": 446.8, "optB88-vdW": 520.3, "RPBE": 478.0}, "spin–orbit_shift_within_those_kJ_per_mol (self-consistent two-component PBE0's)": -0.3, "PBE0-D3(BJ)_entropy_at_298_K_and_1_bar_J_per_mol_K": 126}, "spin": "Reaching the products' lowest spins needs a change of spin, whose crossing wasn't calculated.", "ceiling_on_the_forward_rate_at_300_°C": {"log10_per_s_in_100_Pa_of_N2": {"ωB97M-V": -22.5, "PBE0-D3(BJ)": -21.9, "r²SCAN-D4": -26.5, "ωB97M(2)": -27.6, "CCSD(T)": -24.0}, "in_ωB97M-V": {"at_high_pressure": {"log10_per_s": -19.4, "Arrhenius_energy_kJ_per_mol": 396, "log10_of_the_prefactor_per_s": 16.7}, "log10_of_the_share_of_10_Pa_of_this_reactant_that_this_step_alone_would_split_at_equilibrium": -12.7}}}, {"reaction": "RuOF2 → RuOF + F", "how": "a ligand leaves the metal", "products_less_the_molecule": {"enthalpy_at_298_K_kJ_per_mol": {"ωB97M-V": 403.5, "PBE0-D3(BJ)": 409.0, "r²SCAN-D4": 445.0, "ωB97M(2)": 410.5, "CCSD(T)": 403.2}, "agreement": "They agree on its sign, and span 42 kJ/mol, or 10% of ωB97M-V's.", "the_same_in_plane_waves": {"rev-vdW-DF2": 463.5, "r²SCAN+rVV10": 449.4, "optB88-vdW": 456.4, "RPBE": 428.2}, "spin–orbit_shift_within_those_kJ_per_mol (self-consistent two-component PBE0's)": -1.1, "PBE0-D3(BJ)_entropy_at_298_K_and_1_bar_J_per_mol_K": 134}, "ceiling_on_the_forward_rate_at_300_°C": {"log10_per_s_in_100_Pa_of_N2": {"ωB97M-V": -23.3, "PBE0-D3(BJ)": -23.8, "r²SCAN-D4": -26.9, "ωB97M(2)": -23.9, "CCSD(T)": -23.3}, "in_ωB97M-V": {"at_high_pressure": {"log10_per_s": -19.8, "Arrhenius_energy_kJ_per_mol": 401, "log10_of_the_prefactor_per_s": 16.8}, "log10_of_the_share_of_10_Pa_of_this_reactant_that_this_step_alone_would_split_at_equilibrium": -12.9}}}], "these_channels_together": {"conditions": "10 Pa of the vapour in 100 Pa of N2. In ωB97M-V at 300 °C the fastest is RuOF2 → RuF2 + O, which has only a ceiling. It's for single molecules, with no oligomer counted.", "fastest_of_them_at_300_°C": {"ωB97M-V": "RuOF2 → RuF2 + O", "PBE0-D3(BJ)": "RuOF2 → RuF2 + O", "r²SCAN-D4": "RuOF2 → RuF2 + O", "ωB97M(2)": "RuOF2 → RuOF + F", "CCSD(T)": "RuOF2 → RuOF + F"}, "log10_of_the_ceiling_on_the_forward_rate_per_s": {"100 °C": {"ωB97M-V": -41.1, "PBE0-D3(BJ)": -40.2, "r²SCAN-D4": -47.3, "ωB97M(2)": -43.4, "CCSD(T)": -42.4}, "200 °C": {"ωB97M-V": -29.8, "PBE0-D3(BJ)": -29.1, "r²SCAN-D4": -34.5, "ωB97M(2)": -31.6, "CCSD(T)": -30.7}, "300 °C": {"ωB97M-V": -22.4, "PBE0-D3(BJ)": -21.9, "r²SCAN-D4": -26.3, "ωB97M(2)": -23.9, "CCSD(T)": -23.2}, "400 °C": {"ωB97M-V": -17.3, "PBE0-D3(BJ)": -16.9, "r²SCAN-D4": -20.6, "ωB97M(2)": -18.6, "CCSD(T)": -18.0}}, "spread_across_methods_in_powers_of_ten": {"100 °C": 7.1, "200 °C": 5.5, "300 °C": 4.4, "400 °C": 3.7}, "°C_at_which_the_ceiling_on_the_forward_rate_reaches_0.01_per_s": {"ωB97M-V": "over 800", "PBE0-D3(BJ)": "over 800", "r²SCAN-D4": "over 800", "ωB97M(2)": "over 800", "CCSD(T)": "over 800"}, "°C_at_which_RuOF2 → RuF2 + O_alone_would_split_1%_of_10_Pa_of_its_reactant_at_equilibrium": {"ωB97M-V": "over 800", "PBE0-D3(BJ)": "over 800", "r²SCAN-D4": "over 800", "ωB97M(2)": "over 800", "CCSD(T)": "over 800"}}, "species": [{"species": "RuOF2", "spin_in_ωB97M-V": "singlet", "spins_relaxed_in_DFT": ["singlet", "triplet", "quintet"], "other_low_spins'_electronic_energies_over_it_kJ_per_mol": {"triplet": {"ωB97M-V": 15.3, "PBE0-D3(BJ)": 1.6, "r²SCAN-D4": -1.4, "ωB97M(2)": 30.7}}, "in_PBE0-D3(BJ)": {"ligands": [{"ligand": "F", "count": 2, "distances_Å": {"Ru–F": [1.841]}, "summed_bond_order": 0.65, "intrinsic_charge_e": -0.52}, {"ligand": "O", "count": 1, "distances_Å": {"Ru–O": [1.595]}, "summed_bond_order": 2.06, "intrinsic_charge_e": -0.37}], "centre's_charge_e": {"intrinsic": 1.41, "Bader": 1.77}, "dipole_moment_D": 1.72, "highest_filled_level_eV": -8.42, "orbital_gap_eV": 4.01, "zero_point_energy_kJ_per_mol": 17.5, "entropy_at_298_K_J_per_mol_K": 305, "atoms_Å": "Ru 0.000 0.000 0.000; F 1.560 0.420 -0.884; F 0.362 -1.703 0.599; O -1.317 0.879 0.195"}}, {"species": "RuOF", "spin_in_ωB97M-V": "doublet", "spins_relaxed_in_DFT": ["doublet", "quartet", "sextet"], "other_low_spins'_electronic_energies_over_it_kJ_per_mol": {"quartet": {"ωB97M-V": 32.2, "PBE0-D3(BJ)": 9.2, "r²SCAN-D4": -3.8, "ωB97M(2)": 48.0}}, "in_PBE0-D3(BJ)": {"ligands": [{"ligand": "F", "count": 1, "distances_Å": {"Ru–F": [1.829]}, "summed_bond_order": 0.64, "intrinsic_charge_e": -0.54}, {"ligand": "O", "count": 1, "distances_Å": {"Ru–O": [1.612]}, "summed_bond_order": 2.16, "intrinsic_charge_e": -0.39}], "centre's_charge_e": {"intrinsic": 0.93, "Bader": 1.27}, "atoms_Å": "Ru 0.000 0.000 0.000; F 1.652 -0.174 -0.766; O -1.414 0.671 0.384"}}, {"species": "F", "spin_in_ωB97M-V": "doublet"}, {"species": "RuF2", "spin_in_ωB97M-V": "quintet", "spins_relaxed_in_DFT": ["singlet", "triplet", "quintet"], "other_low_spins'_electronic_energies_over_it_kJ_per_mol": {"broken-symmetry triplet": {"ωB97M-V": 53.8, "PBE0-D3(BJ)": 63.1, "r²SCAN-D4": 63.2, "ωB97M(2)": 64.3}}, "in_PBE0-D3(BJ)": {"ligands": [{"ligand": "F", "count": 2, "distances_Å": {"Ru–F": [1.87]}, "summed_bond_order": 0.67, "intrinsic_charge_e": -0.59}], "centre's_charge_e": {"intrinsic": 1.19, "Bader": 1.31}, "atoms_Å": "Ru 0.000 0.000 0.000; F 0.384 1.592 0.903; F -0.384 -1.592 -0.903"}}, {"species": "O", "spin_in_ωB97M-V": "triplet", "other_low_spins'_electronic_energies_over_it_kJ_per_mol": {"broken-symmetry singlet": {"ωB97M-V": 85.8, "PBE0-D3(BJ)": 72.3, "r²SCAN-D4": 61.5, "ωB97M(2)": 87.5}}}], "relaxed_again_in_plane_waves": {"method": "From the same search, relaxed in rev-vdW-DF2 with the spin held, and with vibrations by finite differences. Its entropy is harmonic, at 1 bar, with softer modes raised to 50 cm⁻¹.", "species": [{"species": "RuOF2", "in_rev-vdW-DF2": {"spin": "singlet", "entropy_at_298_K_J_per_mol_K": 304, "wavenumbers_cm⁻¹_(imaginary_as_negative)": "175 192 200 616 651 1070"}, "other_low_spins'_electronic_energies_over_it_kJ_per_mol": {"triplet": {"rev-vdW-DF2": 19.3, "r²SCAN+rVV10": -3.6, "optB88-vdW": 17.1, "RPBE": 11.5}}, "the_singlet_was_relaxed_as_a_closed_shell_and_its_energy_has_opposed_spins_in": ["r²SCAN+rVV10", "RPBE"]}]}, "notes_on_the_results": {"doubts": ["The fastest channel, RuOF2 → RuF2 + O, needs a change of spin, so its real rate may be lower by many powers of ten.", "The methods disagree on the spin of RuOF2: the triplet is lower in r²SCAN-D4. Every value is for the singlet.", "The DFT code warned of RuOF in CCSD(T) (reference not lowest), so that method's value is less sure.", "The methods disagree on the spin of RuOF: the quartet is lower in r²SCAN-D4. Every value is for the doublet.", "RuF2 has a degenerate ground state, whose spin–orbit lowering (about 12 kJ/mol to first order) is treated only roughly, and may be off by half or more. Every method shares that error."]}, "run_times": ["search over shapes, conformers and spins, with the learned potential OrbMol-v2, 3 runs (3 to 4 atoms): 16 to 33 s each on 4 vCPUs (AMD EPYC).", "rev-vdW-DF2 relaxations and vibrations in plane waves, in the DFT code (4 atoms): 2,130 s on 8 vCPUs (AMD EPYC).", "single points in four functionals in plane waves, in the DFT code, 9 runs (1 to 4 atoms): 52 to 434 s each on 8 vCPUs (AMD EPYC).", "PBE0-D3(BJ) relaxations and vibrations, in the DFT code, 5 runs (1 to 4 atoms): 5 to 1,782 s each on 4 vCPUs (AMD EPYC).", "single points in four functionals, with PBE0's charges and bond orders, in the DFT code, 9 runs (1 to 4 atoms): 4 to 150 s each on 4 vCPUs (AMD EPYC).", "survey of the ways to fall apart, with the learned potential OrbMol-v2 (4 atoms): 16 s on 4 vCPUs (Intel Xeon).", "PBE0 single points without and with spin–orbit coupling, in the DFT code, 5 runs (1 to 4 atoms): 4 to 50 s each on 4 vCPUs (AMD EPYC).", "CCSD(T) in a triple-zeta basis, and MP2 in a quadruple-zeta one, in the DFT code (4 atoms): 27 s on 8 vCPUs (AMD EPYC).", "CCSD(T) in a triple-zeta basis, and MP2 in a quadruple-zeta one, in the DFT code, 5 runs (1 to 3 atoms): 3 to 294 s each on 4 vCPUs (AMD EPYC, Intel Xeon)."]}